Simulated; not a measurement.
{"formula": "Sn3GeO8", "space_group": "Immm", "property": "point defect", "of": {"defect": "Al on Ge's site"}, "method": {"name": "r²SCAN supercell at one k-point, searched from several starting structures in PBEsol, relaxed in VASP, given its energies by single points in our DFT code, corrected for its size, and set against HSE06's band edges, with VASP's changes of energy in a larger supercell of 252 atoms", "program": "VASP 6.6.1 for the supercells' structures, with our DFT code for their energies, our DFT code for the band edges and the permittivity, and pydefect 0.10.1 for the correction", "known_error": "Twenty-four acceptors' levels were 0.26 eV from measured ones on average, and mostly too deep, and localised holes were up to 0.8 eV too deep; formation energies were 0.5 eV off for Schottky and Frenkel pairs, nearly all in halides, and a like calculation of neutral oxygen vacancies was 0.8 eV off; those tests had no larger supercell, with which 21 acceptors' error fell from 0.22 to 0.16 eV. All those tests but the oxygen vacancies' had VASP's energies for the supercells, and not our DFT code's. The cells weren't relaxed again in our DFT code, which would usually change the energies only slightly. A capture's relaxation and emission peak are more sensitive to that."}, "notes": ["Charges from +1 to −1 were calculated, in a supercell of 96 atoms whose images lie 11.2 Å apart. There, at one mean-value k-point, away from Γ, VASP relaxed eleven defect structures with PBEsol, and then, with r²SCAN, the best at each charge that the defect held. A relaxation stops, often at its first step in the second functional, once it is predicted to gain under 4 meV more in the first or 8 meV in the second, and that gain is counted. One that runs out of steps may have up to 50 meV left. The size correction (after Kumagai and Oba) uses a static permittivity of 10.2 to 13.8 by axis.", "The remaining notes are on the crystal's structure and ground state.", "The gap of an oxide of Zn, Cd, In or tetravalent Sn in r²SCAN is often half the real one."], "caution": "Some of these results are doubtful; see the notes after them.", "values": {"host_band_gap_eV": 2.88, "stable_charges": [0, -1], "further_charges_may_be_stable": true, "transition_levels": [{"charges": "0/-1", "above_valence_band_eV": 0.85, "below_conduction_band_eV": 2.02, "kind": "hole localised at the defect"}], "formation_energy_with_fermi_level_at_valence_band_top_eV": {"+1": 2.1, "0": 1.8, "-1": 2.65}, "formation_energy_with_fermi_level_in_mid_gap_eV": 1.21, "growth_for_these_energies": {"favours_the_defect": "most", "chemical_potentials_from_elements_at_0_K_eV": {"Al": -6.67, "Ge": -3.25}, "in_equilibrium_with": ["the phases into which the crystal would decompose, in its place", "O₂ gas at 1000 K and 1 bar", "solid SnO₂ from the Materials Project", "solid Al₂GeO₅ (structure by analogy)"]}, "unpaired_electrons": {"0": 1, "-1": 0}, "capture_of_a_carrier": {"charge_before": 0, "captures": "electron", "zero_phonon_line_eV": 2.02, "relaxation_energy_eV": 1.04, "mean_phonon_energy_meV": 56, "huang_rhys_factor": 18.6, "classical_barrier_to_nonradiative_capture_eV": 0.23, "emission_peak_if_radiative_eV": 0.98, "emission_width_at_300_K_eV": 0.64}}, "structure": {"cell": {"a": 6.239, "b": 6.609, "c": 6.627}, "sites": [["Sn", "2a", 0, 0, 0], ["Sn", "4f", 0.2494, 0.5, 0], ["Ge", "2b", 0, 0.5, 0.5], ["O", "4g", 0, 0.3028, 0], ["O", "4h", 0, 0.2028, 0.5], ["O", "8m", 0.2675, 0, 0.1874]], "relaxed_in": "r²SCAN", "starting_structure": "an ordered model of a disordered alloy, made by putting other elements into a structure from the Materials Project or the Crystallography Open Database and relaxing it with the learned potential PET-OMat"}, "ground_state": {"method": "r²SCAN", "program": "our DFT code", "energy_above_hull_meV_per_atom": 35, "magnetic_order": "none"}, "notes_on_the_results": {"notes": ["Aligned by the mean electrostatic potential, HSE06's valence-band top lies 0.90 eV below r²SCAN's, and its conduction-band bottom 0.19 eV above r²SCAN's, whose gap is 1.78 eV with the supercell's settings. These values leave out spin–orbit coupling, which hardly changes the ground state's gap. Unless it is said below, a deep level stays put while those edges move, so its depth changes by that edge's shift.", "The formation energies and levels are from single points in our DFT code with r²SCAN, at the same k-point, on the structures that VASP relaxed: the perfect cell's and the defect's at charges of +1, 0 and −1, and also as the trapped hole distorts it. The elements' energies are our DFT code's too, as the chemical potentials are. The structures, the spins, the orbitals that decide which states count, the changes in the larger supercell and the relaxation that follows a capture are VASP's. So are r²SCAN's own gap and band edges above, and the energy by which the perfect crystal traps a carrier, which therefore compares only roughly with the energies here.", "With r²SCAN, VASP also relaxed the states that are stable or nearly so in a larger supercell, of 252 atoms whose images lie 14.6 Å apart, and corrected them likewise. That changed their energies by +0.03 eV at 0 with the hole trapped and −0.02 eV at −1. The results include those changes, while the structures, the relaxation that follows a capture and any other state's energy are the first cell's. Counting from the valence-band top, the first cell alone gave (0/−1) at 0.90 eV.", "At the level (0/−1) the hole is localised on a single O (one with 1 Al and 2 Sn neighbours). Its energy is taken from the orbital that it empties, in the distorted cell with that orbital filled, since r²SCAN would spread it out, and moves with the valence-band top from r²SCAN to HSE06. It isn't known whether the defect can turn positive, since no starting structure put a second hole into the first one's distortion.", "At a charge of −1, it has 6 O at 1.92 to 1.98 Å, where Ge had 6 O at 1.91 to 1.96 Å. At a charge of 0 the defect has the localised hole. 80% of its orbital is on one O. The O's bond to Al, of 1.92 Å, lengthens by 0.11 Å, and its 2 bonds to Sn, of 2.04 Å, lengthen by 0.13 Å.", "At a charge of +1 it or the atoms near it can rearrange, but the best such structure that was found misses being stable by 0.30 eV where it comes nearest: it has 6 O at 1.81 to 2.00 Å, where Ge had 6 O at 1.91 to 1.96 Å, and lies 0.3 Å off the site, and one O atom has moved 0.9 Å off its site.", "These energies put the crystal 35 meV per atom above its competing phases of other formulas, so it is taken as level with them, which narrows the chemical potentials' range or fixes them.", "At a charge of 0 the defect can capture an electron from the conduction-band bottom, which frees 2.02 eV. The atoms then move, by 2.4 amu^½ Å in mass-weighted distance, and give 1.04 eV to phonons, so the emission peaks at 0.98 eV. Of that relaxation, 0.30 eV is the correction for the cell's size, mostly for the ions' polarisation beyond it. The motion and its forces are only those within the cell. By the forces that set off that motion, the phonons' mean energy is 56 meV, and so the Huang–Rhys factor is 19. That makes the band 0.57 eV wide at half its height in the cold, and 0.64 eV at 300 K. The two states' parabolas cross 0.23 eV up, which is the classical barrier to capture without light. Any error in HSE06's gap passes into these energies. Stiff modes rule the phonons' mean energy, so the Huang–Rhys factor is a lower bound. In our tests in GaN, this method's emission peaks were 0.15 to 0.9 eV too low.", "By this method a hole also traps itself in the perfect crystal, by 0.24 eV, so no more than the rest of its depth binds it to the defect.", "O₂ is taken as no richer than at 1000 K and 1 bar, and all else is at 0 K. With the Fermi level less than 0.23 eV below the conduction-band bottom its energy is below zero, so it would form until it had pushed the Fermi level back.", "Only the nearest neighbours are listed, so longer bonds may be left out. HSE06 often makes so wide a gap too narrow, by a few tenths of an eV or, in the widest, by over 2 eV, so levels may lie further from one edge or both than is given, and one just inside the true gap may be missed. The edges' error also passes into the formation energies of charged states, and of those with a shallow or localised carrier."]}, "run_times": {"this_property": ["Our DFT code, r²SCAN single point, 6 runs: from 4 s (12 atoms, 4×4×4 k-mesh) to 2.3 min (96 atoms, 1 k-point, charged cell) on 4 vCPUs, summing to 7.4 min.", "Our DFT code, HSE06 single point (12 atoms, 4×4×4 k-mesh): 16 s on 16 vCPUs (AMD EPYC).", "Our DFT code, r²SCAN single point with band energies, 2 runs (12 atoms, 5×5×5 k-mesh): 7 s (bands at 4 k-points) and 58 s (bands at 18 k-points) on 4 vCPUs.", "Our DFT code, r²SCAN DFPT Γ-point phonons, permittivity and Born charges with their ground state (12 atoms, 108 k-points, further k-points of its own for the field's response): 29 s on 16 vCPUs (AMD EPYC).", "pydefect, finite-size charge corrections, 19 runs: 2 to 4 s each on 4 vCPUs, summing to 47 s.", "Its runs, timed or not, include those on the perfect crystal, and any on an element, but not those behind its hull of competing phases."]}}